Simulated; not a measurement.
{"formula": "LaNi2Rh3", "space_group": "P6/mmm", "property": "surface energy and work function", "of": {"face": "(1 0 -1 1)", "terminations": ["LaRh2, with Ni at 1.00 Å beneath it as cut", "Ni, with Rh at 0.50 Å beneath it as cut"]}, "method": {"name": "r²SCAN on a slab", "program": "dft", "known_error": "In our r²SCAN tests, work functions were 0.2 eV too low on average and up to 0.7 (37 faces of 16 crystals), and five elements' mean surface energies within 21% of measurement; compounds' are untested."}, "notes": ["The slab has no spin, so any moment that Ni would take up at the face is left out.", "The surface stress is rough: in our test on one face of a metal, it went from 0.8 to 1.9 N/m with the mesh and the thickness.", "The cut breaks 18.8 La–Rh (3.31 Å), 18.8 Ni–Rh (2.51 Å), 9.4 La–Ni (3.03 Å), 6.3 Rh–Rh (2.63 Å), 3.1 La–La (4.01 Å) and 3.1 Ni–Ni (3.03 Å) bonds per nm², for the two new faces together.", "The slab's two sides differ, so its energy and stress are their means, and any pair of numbers is in the order of the terminations.", "The slab is bare and stoichiometric. A learned potential (PET-OMat) chose its cut and starting positions, from which r²SCAN relaxed it, with its middle held. A reconstruction may have been missed, and no other thickness was tried."], "structure": {"cell": {"a": 5.257, "c": 4.008}, "sites": [["La", "1a", 0, 0, 0], ["Ni", "2c", "1/3", "2/3", 0], ["Rh", "3g", 0.5, 0, 0.5]], "relaxed_in": "r²SCAN", "starting_structure": "a calculated one from the Materials Project", "slab": {"atoms": 30, "thickness_A": 15.0, "surface_cell": {"a": 5.26, "b": 6.61, "gamma": 66.6}}}, "values": {"mean_surface_energy_J_per_m2": 2.04, "work_function_eV": [3.75, 4.27], "mean_tensile_surface_stress_averaged_over_directions_N_per_m": 2.0, "outer_atoms_move_out_from_slab_middle_A": [{"La": -0.2, "Rh": -0.08}, {"Ni": -0.14}]}, "ground_state": {"method": "r²SCAN", "program": "dft", "energy_above_hull_meV_per_atom": 6, "magnetic_order": "none"}, "notes_on_the_results": {"notes": ["Another cut of this face gives 2.03 J/m², as the mean of its two sides.", "Another cut of this face gives 2.03 J/m²."]}, "run_times": {"this_property": ["The learned potential PET-OMat, first guess at the structure, which DFT may not use (6 atoms): 7 s on 4 vCPUs (AMD EPYC).", "The learned potential PET-OMat, screening and relaxations of candidate slabs, 4 runs (at most 112 atoms): from 45 s (1 face) to 3.8 min (12 faces) on 16 vCPUs (AMD EPYC), summing to 6.6 min.", "r²SCAN relaxation in a fixed cell (18 atoms, 63 k-points, cell with vacuum, 5 steps): 85 s on 4 vCPUs (Intel Xeon 6975P-C).", "r²SCAN relaxation in a fixed cell (30 atoms, 49 k-points, cell with vacuum, 6 steps): 94 s on 16 vCPUs (Intel Xeon).", "r²SCAN single point, 2 runs (cell with vacuum): 85 s (18 atoms, 154 k-points) and 99 s (30 atoms, 121 k-points) on 16 vCPUs.", "r²SCAN single point, 2 runs (6 atoms): 19 s (2,662 k-points) and 72 s (2,310 k-points) on 4 vCPUs.", "r²SCAN relaxation in a fixed cell, 4 runs (cell with vacuum): from 22 s (24 atoms, 49 k-points, 4 steps) to 5.4 min (60 atoms, 24 k-points, 8 steps) on 16 vCPUs, summing to 9.6 min.", "r²SCAN single point, 6 runs: from 28 s (12 atoms, 1,122 k-points) to 5.3 min (60 atoms, 54 k-points, cell with vacuum) on 16 vCPUs, summing to 11 min.", "r²SCAN single point (6 atoms, 2,057 k-points): 9 s on 4 vCPUs (AMD EPYC).", "Together these used 8.8 vCPU-hours.", "These runs were for 6 cuts of its faces together."]}}